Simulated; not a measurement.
{"material": "amorphous Al₆₂B₂₀Si₁₁Ca₇ oxide", "family": "silicate glasses and oxynitrides", "design": {"base": "Al", "second": "Si", "second_percent": 11, "third": "Ca", "third_percent": 7, "fourth": "B", "fourth_percent": 20, "nitrogen": 0}, "nominal_atomic_percent": {"Al": 24.6, "B": 7.94, "Ca": 2.78, "O": 60.32, "Si": 4.37}, "method": "One cell of this glass, which learned potentials quenched from the melt and DFT then relaxed. One cell's values scatter about the glass's. Springs kept the hot anions from pairing. So fast a quench leaves more disorder than a real glass has, and the composition may really crystallise or unmix. VASP then calculated the cells in r²SCAN+rVV10 at one k-point, without spin. A learned potential proposes how the ions follow a strain or a field, and directions in which it slides are pinned. That can leave one cell's modulus a fifth too high. The moduli are Voigt's averages, an upper bound. Neighbours are counted within 1.32 times the cation's usual distance to its three nearest anions, and their means are over the cations. The mean bond length averages each kind of bond's median. The formation energy is from the elements' crystals and molecules, with no correction. The electrons' responses are plain r²SCAN's. The spectrum is of independent electrons on a finer mesh, with the empty bands raised by HSE06's shift. Tauc's line is fitted where α is 30,000 to 200,000 per cm, and no gap is given where it ends well below the cells' lowest transitions. The index is at 633 nm, from ε∞ in a finite field, with that spectrum's dispersion.", "check_against_measurements": {"summary": "Against measurements on dense films and bulk glasses of oxides and oxynitrides, this method's mean error, and its root-mean-square error in a change, were: density 1% low and 5% (45 cases); Young's modulus 18% low and 21% (29 cases); index 1% high and 3% (34 cases); dielectric constant κ 3% low and 37% (76 cases); Tauc gap 13% low and 23% (31 cases, and 1 with no value). Over amorphous materials of all sorts, they were 1% high and 2% for 50 bond lengths, and 1% high and 13% for 53 coordination numbers. No formation energy or thermal conductivity was compared.", "properties": {"density": {"bar": "met", "least_change_taken_as_resolved": "12%"}, "Young's modulus": {"bar": "missed, with an error in a change of 21% (23% among films), against a bar of 11% and 64% for predicting no change", "least_change_taken_as_resolved": "26%"}, "refractive index": {"bar": "missed, with an error in a change of 4.1% among films, against a bar of 3.5% and 19% for predicting no change", "least_change_taken_as_resolved": "7%"}, "dielectric constant κ": {"bar": "missed, with an error in a change of 37% (45% among films), against a bar of 15% and 90% for predicting no change", "least_change_taken_as_resolved": "57%"}, "Tauc gap": {"bar": "missed, with an error in a change of 23%, against a bar of 9% and 39% for predicting no change", "least_change_taken_as_resolved": "26%"}, "mean bond length": {"bar": "missed, with an error in a change of 2.7% among films, against a bar of 2% and 22% for predicting no change", "least_change_taken_as_resolved": "4%"}, "mean coordination number": {"bar": "missed, with an error in a change of 13% (15% among films), against a bar of 10% and 69% for predicting no change", "least_change_taken_as_resolved": "17%"}}}, "atoms_in_the_cell": {"Al": 24, "B": 8, "Ca": 3, "O": 59, "Si": 4}, "density_g_per_cm3": 2.829, "youngs_modulus_gpa": 108.474, "mean_coordination": 4.333, "mean_bond_length_angstrom": 1.789, "formation_energy_ev_per_atom": -3.075, "bulk_modulus_gpa": 93.967, "shear_modulus_gpa": 41.478, "failures": [], "structure_from_the_learned_potential": {"cubic_cell_side_angstrom": 10.401, "positions_angstrom": {"Al": [[7.907, 8.711, 9.287], [2.559, 3.727, 1.231], [5.021, 2.186, 5.537], [4.962, 8.5, 0.238], [9.171, 6.124, 7.273], [8.229, 1.828, 5.439], [10.315, 4.397, 9.535], [2.717, 1.785, 3.347], [9.322, 5.733, 4.312], [10.27, 10.303, 0.641], [3.004, 0.585, 0.296], [7.55, 3.934, 8.939], [9.801, 2.666, 0.915], [6.088, 7.763, 5.199], [2.106, 4.477, 4.227], [3.413, 9.999, 4.904], [6.656, 4.763, 5.707], [1.592, 9.232, 2.379], [4.651, 5.021, 3.726], [6.722, 10.316, 6.966], [1.638, 8.803, 7.241], [5.981, 0.873, 1.229], [10.171, 7.556, 9.715], [2.322, 6.71, 9.64]], "B": [[9.02, 1.492, 2.898], [8.075, 3.79, 3.416], [0.287, 3.16, 4.861], [0.295, 1.831, 8.749], [9.804, 7.725, 2.284], [9.973, 0.095, 6.945], [7.448, 1.026, 9.376], [2.642, 6.43, 2.262]], "Ca": [[4.298, 4.15, 8.191], [7.154, 6.379, 1.332], [8.899, 9.081, 4.759]], "O": [[10.235, 1.4, 10.002], [8.828, 7.415, 8.458], [8.834, 3.758, 10.393], [2.21, 10.267, 3.622], [2.917, 0.883, 9.003], [9.417, 7.094, 1.166], [1.455, 2.582, 4.43], [6.544, 1.351, 5.868], [6.613, 8.079, 10.201], [9.909, 1.134, 1.934], [5.173, 3.799, 4.944], [2.674, 5.712, 8.201], [4.767, 8.887, 4.489], [2.593, 4.86, 5.838], [9.807, 7.225, 3.586], [3.053, 5.956, 3.536], [7.317, 2.178, 8.722], [5.761, 2.543, 1.493], [7.477, 10.255, 8.585], [2.737, 1.805, 1.548], [5.652, 6.107, 4.936], [9.768, 2.672, 5.641], [6.115, 0.055, 2.739], [0.393, 6.172, 6.647], [0.675, 3.09, 8.571], [6.342, 4.619, 10.134], [8.688, 2.833, 2.605], [0.109, 9.32, 6.472], [3.734, 7.644, 9.89], [3.94, 3.748, 0.083], [0.317, 0.84, 7.782], [8.718, 0.413, 6.468], [8.193, 5.086, 3.08], [8.606, 0.84, 3.955], [5.419, 5.014, 2.129], [0.834, 3.658, 0.869], [8.998, 4.743, 8.262], [6.476, 4.384, 7.401], [2.757, 10.17, 6.59], [5.116, 8.031, 1.95], [4.018, 1.232, 4.47], [0.609, 6.0, 9.784], [2.602, 5.632, 1.167], [8.259, 5.899, 5.734], [10.207, 9.076, 2.279], [2.17, 7.675, 2.222], [4.658, 10.306, 0.458], [4.058, 2.164, 7.027], [1.293, 8.153, 8.856], [7.472, 0.792, 0.316], [2.497, 7.584, 6.318], [7.606, 3.437, 4.644], [3.167, 3.622, 3.052], [1.631, 9.98, 0.789], [0.264, 4.523, 4.32], [5.073, 10.231, 7.598], [7.026, 8.15, 3.692], [9.431, 9.16, 10.071], [6.998, 8.696, 6.313]], "Si": [[5.745, 8.961, 3.075], [5.371, 3.952, 0.86], [3.73, 0.689, 7.649], [2.021, 6.079, 6.739]]}}, "structure_relaxed_by_dft": {"cubic_cell_side_angstrom": 10.39, "positions_angstrom": {"Al": [[7.904, 8.69, 9.266], [2.559, 3.707, 1.228], [5.015, 2.193, 5.53], [4.962, 8.497, 0.235], [9.164, 6.107, 7.256], [8.219, 1.831, 5.444], [10.305, 4.393, 9.524], [2.715, 1.782, 3.347], [9.306, 5.723, 4.294], [10.251, 10.295, 0.638], [3.002, 0.584, 0.301], [7.541, 3.932, 8.92], [9.779, 2.67, 0.924], [6.082, 7.76, 5.203], [2.091, 4.483, 4.211], [3.403, 9.988, 4.906], [6.64, 4.761, 5.697], [1.577, 9.22, 2.373], [4.64, 5.027, 3.723], [6.713, 10.315, 6.97], [1.646, 8.79, 7.244], [5.981, 0.88, 1.234], [10.17, 7.544, 9.705], [2.332, 6.681, 9.65]], "B": [[9.002, 1.478, 2.896], [8.051, 3.782, 3.399], [0.287, 3.149, 4.866], [0.313, 1.833, 8.745], [9.79, 7.71, 2.267], [9.969, 0.096, 6.942], [7.443, 1.023, 9.379], [2.629, 6.423, 2.229]], "Ca": [[4.311, 4.15, 8.193], [7.147, 6.37, 1.314], [8.898, 9.066, 4.761]], "O": [[10.222, 1.405, 9.997], [8.821, 7.392, 8.446], [8.819, 3.76, 10.381], [2.209, 10.248, 3.616], [2.905, 0.896, 9.003], [9.407, 7.08, 1.145], [1.446, 2.569, 4.412], [6.534, 1.358, 5.873], [6.612, 8.072, 10.194], [9.902, 1.13, 1.939], [5.172, 3.798, 4.924], [2.68, 5.694, 8.198], [4.761, 8.882, 4.494], [2.595, 4.851, 5.82], [9.793, 7.214, 3.571], [3.038, 5.959, 3.511], [7.294, 2.179, 8.728], [5.78, 2.551, 1.496], [7.475, 10.243, 8.583], [2.746, 1.799, 1.554], [5.643, 6.107, 4.926], [9.76, 2.668, 5.657], [6.106, 0.068, 2.746], [0.398, 6.159, 6.641], [0.701, 3.095, 8.575], [6.338, 4.626, 10.116], [8.657, 2.819, 2.588], [0.117, 9.304, 6.471], [3.737, 7.629, 9.886], [3.942, 3.73, 0.082], [0.328, 0.846, 7.775], [8.711, 0.415, 6.47], [8.176, 5.08, 3.061], [8.592, 0.835, 3.962], [5.406, 5.022, 2.122], [0.832, 3.651, 0.888], [8.996, 4.724, 8.24], [6.475, 4.379, 7.39], [2.754, 10.162, 6.591], [5.085, 8.039, 1.951], [4.007, 1.231, 4.476], [0.611, 5.987, 9.772], [2.613, 5.619, 1.132], [8.247, 5.895, 5.718], [10.18, 9.07, 2.267], [2.114, 7.652, 2.179], [4.66, 10.303, 0.454], [4.05, 2.175, 7.017], [1.304, 8.142, 8.857], [7.479, 0.786, 0.336], [2.505, 7.571, 6.321], [7.605, 3.438, 4.642], [3.162, 3.624, 3.048], [1.626, 9.976, 0.788], [0.253, 4.516, 4.311], [5.069, 10.242, 7.613], [7.015, 8.141, 3.688], [9.426, 9.15, 10.047], [6.992, 8.694, 6.316]], "Si": [[5.732, 8.96, 3.076], [5.372, 3.955, 0.859], [3.718, 0.703, 7.647], [2.028, 6.062, 6.737]]}}, "run_times": ["melt and quench on the learned potential PET-MAD-S 1.6 (with VASP's single points, to correct its pressure), 6 runs (98 to 99 atoms): 6,541 to 6,922 s each on 4 vCPUs (AMD EPYC).", "r²SCAN+rVV10 relaxation in VASP, 6 runs (98 to 99 atoms): 199 to 462 s each on 16 vCPUs (AMD EPYC, Intel Xeon).", "r²SCAN response to a field in VASP, 4 runs (98 to 99 atoms): 527 to 1,172 s each on 16 vCPUs (AMD EPYC, Intel Xeon).", "r²SCAN+rVV10 force constants in VASP, 4 runs (98 to 99 atoms): 363 to 885 s each on 16 vCPUs (AMD EPYC, Intel Xeon).", "r²SCAN+rVV10 elastic constants in VASP, 6 runs (98 to 99 atoms): 549 to 1,067 s each on 16 vCPUs (AMD EPYC, Intel Xeon).", "HSE06 levels in VASP, 4 runs (98 to 99 atoms): 83 to 137 s each on 16 vCPUs (AMD EPYC, Intel Xeon).", "r²SCAN optical spectrum in VASP, 4 runs (98 to 99 atoms): 462 to 607 s each on 16 vCPUs (AMD EPYC)."]}